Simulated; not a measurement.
{"formula": "Pt6CuZn10", "space_group": "P-31m", "property": "orbital make-up of the electronic states", "method": {"name": "r²SCAN, with Löwdin's projections of the states", "program": "our DFT code", "known_error": "In our tests on 61 crystals, our DFT code and VASP agreed within 0.05 eV on a centre and 1 point on a share nine times in ten, but another choice of orbitals often changes a share by 10 to 60% of itself, and typically moves a centre by 0.1 eV, or by 0.3 for an early metal's d and 0.7 for a metal's p."}, "notes": ["Our DFT code projects the states on free atoms' orbitals, made orthogonal by Löwdin's method, and our own script averages over energy, so counts and shares are approximate.", "A shell's centre is the mean energy of the middle 80% of its filled states, over all its element's atoms, and its marks are the means around their 10% and 90% points. Its count includes its share of the bonds, so a formally empty shell has one too.", "In our tests against measurement (in arXiv:1505.05245 and arXiv:2007.11150), r²SCAN put the d states of Zn and Cd 1.6 to 3.2 eV too high.", "Energies are from the Fermi level, and states are counted down to −12 eV, or −17 for Zn 3d. A shell may have gaps between its marks, so its centre is a mean and needn't be a level. Weight in a distant band can pull a mark far out, and the centre too.", "Densities of states are of both spins, and are converged to about 5%, except beside narrow peaks and in dips. Those at the Fermi level are averaged over about 0.1 eV, so beside a steep edge they take in its tail.", "These states are calculated without spin–orbit coupling, which would split Pt 5d."], "caution": "Some of these results are doubtful; see the notes after them.", "values": {"filled_shells": {"Pt 5d": {"electrons_per_atom": 9.4, "centre_eV": -3.41, "lower_mark_eV": -6.0, "upper_mark_eV": -1.8}, "Cu 3d": {"electrons_per_atom": 9.8, "centre_eV": -2.45, "lower_mark_eV": -3.7, "upper_mark_eV": -1.6}, "Zn 3d": {"electrons_per_atom": 10.0, "centre_eV": -7.48, "lower_mark_eV": -8.1, "upper_mark_eV": -6.6}}, "states_at_the_fermi_level_per_eV_per_atom": 0.29, "mean_states_per_eV_per_atom_in_ranges_from_the_fermi_level": {"−1.5 to 0 eV": 0.36, "−0.3 to 0 eV": 0.32, "0 to 0.3 eV": 0.28, "0 to 1.5 eV": 0.26}, "shares_at_the_fermi_level_percent": {"Pt 5d": 25, "Cu 3d": 2, "Zn 3d": 2, "the rest": 71}, "states_at_the_fermi_level_per_eV_per_atom_of_its_element": {"Pt 5d": 0.21, "Cu 3d": 0.12, "Zn 3d": 0.009}}, "structure": {"cell": {"a": 7.411, "c": 5.193}, "sites": [["Pt", "6k", 0.3565, 0, 0.1892], ["Cu", "1a", 0, 0, 0], ["Zn", "2c", "1/3", "2/3", 0], ["Zn", "2d", "1/3", "2/3", 0.5], ["Zn", "6k", 0.292, 0, 0.677]], "relaxed_in": "r²SCAN", "starting_structure": "a calculated one from the Alexandria database"}, "ground_state": {"method": "r²SCAN", "program": "our DFT code", "energy_above_hull_meV_per_atom": 89, "magnetic_order": "none"}, "notes_on_the_results": {"notes": ["Within 1.5 eV of the Fermi level the density of states, per eV and atom and averaged over about 0.1 eV, is highest (0.45) at −1.35 eV. Within 1.5 eV of the Fermi level it is lowest (0.19) at +1.25 eV.", "The rest of the states lies in shells that aren't named, such as most elements' outer s, or in no orbital, as between the atoms. At the Fermi level it is so large that the named shells are a poor description. Most metals' empty p shells aren't projected on, so their neighbours' counts and shares take in part of that weight."]}, "run_times": {"this_property": ["Our DFT code, r²SCAN single point with density of states (17 atoms, 252 k-points, 1,300-point k-mesh for the density of states): 19 s on 16 vCPUs (AMD EPYC)."]}}